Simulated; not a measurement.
{"formula": "CaCu2O3", "space_group": "Cmmm", "property": "Raman spectrum", "method": {"name": "harmonic modes at Γ, from force constants by displacements in r²SCAN", "program": "The DFT code, with our own scripts for the modes and their symmetries", "known_error": "In our tests on 11 magnets with a gap, ten of them with a U, half of 62 measured Raman lines were met within 1.2%, and nine in ten within 3.8%."}, "notes": ["Only a few kinds of bond are examined in naming a mode's motion, so it may also stretch others.", "The magnetic order has less symmetry than the atoms, and the modes are averaged over its domains, so any splitting that it causes is left out.", "Scattering by magnons is left out.", "Wavevectors q are in the reciprocal axes of the conventional cell. After ≡ comes the shortest equivalent one.", "The remaining notes are on the crystal's structure and ground state.", "r²SCAN can choose the wrong magnetic order, or give one to a crystal that really has none."], "caution": "Some of these results are doubtful; see the notes after them.", "values": {"lines_allowed_by_symmetry": 6, "strongest_line_cm-1": null, "strongest_line_percent_of_area": null, "strongest_line_efficiency_1e-9_per_cm_per_sr": null, "total_efficiency_1e-9_per_cm_per_sr": null, "lines": [{"frequency_cm-1": 123, "symmetry": "B3g", "kinetic_energy_and_motion": "Cu 96%"}, {"frequency_cm-1": 196, "symmetry": "B3g", "kinetic_energy_and_motion": "O 96%"}, {"frequency_cm-1": 228, "symmetry": "B1g", "kinetic_energy_and_motion": "Cu 89%"}, {"frequency_cm-1": 314, "symmetry": "Ag", "kinetic_energy_and_motion": "Cu 93%"}, {"frequency_cm-1": 521, "symmetry": "Ag", "kinetic_energy_and_motion": "O 93%; stretches Cu–O"}, {"frequency_cm-1": 587, "symmetry": "B1g", "kinetic_energy_and_motion": "O 89%; stretches Cu–O"}], "optical_modes_by_where_symmetry_allows_them": {"Raman": "2Ag + 2B1g + 2B3g", "infrared": "3B1u + 3B2u + 3B3u"}}, "structure": {"cell": {"a": 3.871, "b": 11.393, "c": 3.224}, "sites": [["Ca", "2a", 0, 0, 0], ["Cu", "4j", 0, 0.334, 0.5], ["O", "2c", 0.5, 0, 0.5], ["O", "4j", 0, 0.166, 0.5]], "relaxed_in": "r²SCAN", "starting_structure": "a calculated one from the Open Quantum Materials Database"}, "ground_state": {"method": "r²SCAN", "program": "dft", "energy_above_hull_meV_per_atom": 41, "magnetic_order": "antiferromagnetic"}, "notes_on_the_results": {"notes": ["The lines' areas aren't calculated. The DFT code gives a magnet's only in a GGA, and in PBEsol without a U this one has no gap, or almost none.", "Its harmonic spectrum, by frozen waves, has a mode of 14i cm⁻¹ at the zone-boundary point q = (1, 0, 0) ≡ (0, 1, 0), so the crystal may distort at 0 K, and all of this is for the undistorted structure.", "The remaining notes are on the crystal's structure and ground state.", "Without a U, the gap in r²SCAN of a compound with moments on an open d shell can be several times too narrow."]}, "run_times": {"this_property": ["r²SCAN finite-difference Γ-point phonons with their ground state (12 atoms, 160 k-points, spin-polarised): 8.9 min on 16 vCPUs (AMD EPYC).", "PBEsol single point (12 atoms, 60 k-points, spin-polarised): 11 s on 4 vCPUs (Intel Xeon).", "Together these used 2.4 vCPU-hours."]}}